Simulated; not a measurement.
{"formula": "Pr5Si2O8(SeO3)3F", "space_group": "P-1", "property": "point defect", "of": {"defect": "interstitial O"}, "method": {"name": "HSE06 supercell at one k-point, with the atoms held where r²SCAN left them after a search in PBEsol, and corrected for its size", "program": "VASP 6.6.1, with our DFT code for the band gap and the permittivities, and pydefect 0.10.1 for the correction"}, "notes": ["Charges from 0 to −2 were calculated, in a supercell of 112 atoms whose images lie 9.9 Å apart. There, at one mean-value k-point, away from Γ, VASP relaxed twelve defect structures with PBEsol, and then, with r²SCAN, the best at each charge that the defect held. A relaxation stops, often at its first step in the second functional, once it is predicted to gain under 4 meV more in the first or 8 meV in the second, and that gain is counted. One that runs out of steps may have up to 50 meV left. The size correction (after Kumagai and Oba) uses a static permittivity of 10.9 to 17.3 by axis.", "Only its likeliest places were calculated, so a lower one may have been missed. Only the nearest neighbours are listed, so longer bonds may be left out.", "The remaining notes are on the crystal's structure and ground state.", "Pr is calculated as trivalent, with its 4f electrons held in the core, so their moment and levels are left out. Its PAW file is pslibrary's, regenerated with an added f projector that was set by agreement with VASP.", "Pr's filled 4f level can really lie above the anions' bands, and narrow the gap greatly.", "The gap in r²SCAN is usually too narrow, unless a real 4f level lies inside it."], "caution": "Some of these results are doubtful; see the notes after them.", "structure": {"cell": {"a": 7.059, "b": 9.865, "c": 12.927, "alpha": 70.55, "beta": 76.87, "gamma": 69.47}, "sites": [["Pr", "2i", 0.0951, 0.1365, 0.3961], ["Pr", "2i", 0.298, 0.9738, 0.7365], ["Pr", "2i", 0.2983, 0.4185, 0.6228], ["Pr", "2i", 0.3107, 0.9197, 0.1441], ["Pr", "2i", 0.3524, 0.4701, 0.2605], ["Si", "2i", 0.1183, 0.7229, 0.3832], ["Si", "2i", 0.4779, 0.7941, 0.5287], ["Se", "2i", 0.0836, 0.6273, 0.8386], ["Se", "2i", 0.0869, 0.226, 0.8924], ["Se", "2i", 0.464, 0.2932, 0.0264], ["O", "2i", 0.0214, 0.9053, 0.3448], ["O", "2i", 0.0227, 0.0852, 0.8733], ["O", "2i", 0.0296, 0.6277, 0.3326], ["O", "2i", 0.0896, 0.6615, 0.5178], ["O", "2i", 0.0944, 0.8019, 0.7617], ["O", "2i", 0.0961, 0.3772, 0.2289], ["O", "2i", 0.143, 0.1614, 0.0221], ["O", "2i", 0.2456, 0.905, 0.526], ["O", "2i", 0.293, 0.5151, 0.78], ["O", "2i", 0.3224, 0.1947, 0.8112], ["O", "2i", 0.3542, 0.6904, 0.3185], ["O", "2i", 0.3626, 0.6732, 0.0881], ["O", "2i", 0.3778, 0.1703, 0.587], ["O", "2i", 0.4284, 0.1968, 0.3692], ["O", "2i", 0.4388, 0.692, 0.8711], ["O", "2i", 0.4537, 0.8987, 0.9499], ["O", "2i", 0.4916, 0.3879, 0.4418], ["F", "2i", 0.3468, 0.0482, 0.2565]], "relaxed_in": "r²SCAN", "starting_structure": "a calculated one from the Materials Project"}, "values": {"host_band_gap_eV": 5.58, "stable_charges": [0, -2], "further_charges_may_be_stable": true, "transition_levels": [{"charges": "0/-2", "above_valence_band_eV": 3.14, "below_conduction_band_eV": 2.44}]}, "ground_state": {"method": "r²SCAN", "program": "our DFT code", "energy_above_hull_meV_per_atom": 0, "magnetic_order_without_4f_moments": "none"}, "notes_on_the_results": {"notes": ["VASP then ran HSE06 on four of the defect's structures and on the perfect cell, with the atoms held. Those are the states that were stable in r²SCAN or might become so, and the hybrid hasn't tested any other charge. The valence-band top is the perfect cell's highest level, moved by r²SCAN's step from its k-point to the true top, and the gap of 5.6 eV is HSE06's by our DFT code. The 4f electrons of Pr are held in the core, so any band edge, level or trapping that they would bring is left out.", "As the Fermi level rises through the gap, the defect's charge goes from 0 to −2. (0/−2) lies 3.14 eV above the valence-band top and 2.44 eV below the conduction-band bottom. It takes more than one electron at once (negative U), and there the charge −1 lies 0.44 eV higher. No positive state was found to be stable in the gap.", "Counting from the valence-band top, the study from r²SCAN's energies, in the same gap, has (0/−2) at 3.05 eV.", "At a charge of −2, it has 1 Se at 1.70 Å. At a charge of 0, it has 1 Se at 1.61 Å.", "At a charge of −2, HSE06 leaves a force of 1.0 eV/Å, net of any in the perfect cell, on an atom, so that state might gain up to some tenths of an eV by relaxing.", "A real Pr ion may take a hole itself, and turn tetravalent, so a state or level that has holes on other atoms may not be real. No run was made at a positive charge, since the search stops where PBEsol shows no level of the defect's own for more holes, so such a state isn't ruled out.", "HSE06 often makes so wide a gap too narrow, by a few tenths of an eV or, in the widest, by over 2 eV, so levels may lie further from one edge or both than is given, and one just inside the true gap may be missed."], "on_the_method": {"known_error": "This sort of defect wasn't checked systematically, but donors' levels deeper than 0.1 eV were 0.3 eV from measured ones on average, and anion vacancies' 0.5 eV."}}, "run_times": {"this_property": ["Our DFT code, r²SCAN single point (56 atoms, 18 k-points): 17 s on 16 vCPUs (AMD EPYC).", "Our DFT code, HSE06 single point with band energies (56 atoms, 8 k-points, bands at 5 k-points): 8.6 min on 32 vCPUs (AMD EPYC).", "Our DFT code, r²SCAN single point with band energies (56 atoms, 24 k-points, bands at 4 k-points): 16 s on 16 vCPUs (AMD EPYC).", "Our DFT code, r²SCAN DFPT Γ-point phonons, permittivity and Born charges with their ground state (56 atoms, 18 k-points, 32-point k-mesh for the field's response in a reduced basis): 3.9 h on 16 vCPUs (AMD EPYC).", "pydefect, finite-size charge corrections, 14 runs: 2 to 8 s each on 4 vCPUs, summing to 44 s.", "Its runs, timed or not, include those on the perfect crystal, and the semilocal search for the defect's structures."]}}